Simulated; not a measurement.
{"formula": "CsKGeSeS2", "space_group": "C2/m", "property": "refractive index and optical absorption", "method": {"name": "r²SCAN+rVV10 by independent particles, moved to HSE06's gap, without excitons, local fields, phonons or spin–orbit coupling", "program": "dft", "known_error": "In our tests on 54 crystals with direct gaps over 1.2 eV, it missed the refractive index measured below the gap by 3% on average, while Abbe numbers were about a quarter too high, and absorption near the edge was often only half the measured."}, "notes": ["The onsets share the error of HSE06's gap. In our tests on 150 semiconductors to which it gave 1 to 4 eV, HSE06 missed the measured gap by 0.3 eV on average, and was up to about 1 eV too narrow in ionic ones.", "Coordinates of k are in the reciprocal axes of the conventional cell.", "The remaining notes are on the crystal's structure and ground state.", "The gap in r²SCAN+rVV10 is typically 20 to 30% too narrow, by our tests."], "structure": {"cell": {"a": 13.661, "b": 6.949, "c": 9.987, "beta": 127.52}, "sites": [["Cs", "4i", 0.2087, 0, 0.8327], ["K", "4i", 0.422, 0, 0.6365], ["Ge", "4i", 0.1235, 0, 0.1882], ["Se", "4i", 0.1185, 0, 0.4133], ["S", "4g", 0, 0.2412, 0], ["S", "4i", 0.3042, 0, 0.2472]], "relaxed_in": "r²SCAN+rVV10", "starting_structure": "a calculated one from the Open Quantum Materials Database"}, "values": {"refractive_index_at_long_wavelengths": 2.0, "electronic_permittivity": 4.02, "refractive_index_at_589_nm": 2.08, "refractive_index_at_589_nm_by_polarisation": {"along b": 1.97, "nearly perpendicular to the bc plane": 2.1, "at 10° from c": 2.16}, "birefringence_at_long_wavelengths": 0.157, "birefringence_at_589_nm": 0.189, "abbe_number": 18, "onset_of_direct_absorption_at_1_per_μm_eV": 3.37, "onset_above_band_gap_eV": 0.43, "onset_of_direct_absorption_at_10_per_μm_eV": 4.07, "direct_absorption_at_589_nm_per_μm": 0, "efficiency_of_an_ideal_solar_cell_0.5_μm_thick_by_direct_absorption_percent": 1.6}, "ground_state": {"method": "r²SCAN+rVV10", "program": "dft", "energy_above_hull_meV_per_atom": 0, "magnetic_order": "none"}, "notes_on_the_results": {"notes": ["Every transition is moved up by 0.73 eV, which makes the least direct gap 3.14 eV, as in HSE06. The band gap in HSE06 is 2.94 eV, and without phonons nothing is absorbed between the two.", "The transition across r²SCAN+rVV10's least direct gap, at the zone-boundary point k = (1, 0, −0.5), is forbidden or nearly so: its Kane energy 2|p|²/m is under 0.01 eV. The first transition at that point whose mean Kane energy is 1 eV or more lies 2.15 eV higher.", "Some polarisation reaches 1 per μm at 3.28 eV, and at 3.65 eV all of them do, a spread of 0.38 eV. The first polarisation lies along b and the last along b, 0° apart.", "Up to 10 eV, the mean ε₂, smoothed by 0.1 eV, has peaks of 3.3 at 4.9 eV, 8.2 at 7.3 eV and 5.9 at 8.6 eV.", "Sunlight (AM1.5G) offers 2.2 mA/cm² above the band gap of 2.94 eV, of which a film 500 nm thick on a mirror, with no reflection at its front, absorbs 0.7 by direct transitions. With only the radiative loss of a perfect absorber with that gap, a film's efficiency would be 1.6%."]}, "run_times": {"this_property": ["HSE06 single point with band energies (12 atoms, 36 k-points, bands at 3 k-points): 50 s on 16 vCPUs (Intel Xeon).", "r²SCAN+rVV10 single point with independent-particle optics (12 atoms, 48 k-points, 126 bands, k·p interpolation between the k-points): 52 s on 4 vCPUs (AMD EPYC).", "r²SCAN+rVV10 single point with independent-particle optics (12 atoms, 48 k-points, 1 k-point for the optics, 24 empty bands): 72 s on 4 vCPUs (Intel Xeon).", "Together these used 22 vCPU-minutes."]}}